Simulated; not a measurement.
{"fragment": "BH3", "formula": "BH3", "covered_by": "B*, 26 in the cell, or 23.2 a nm²", "face": "Mo(110)", "about": "Part of a network of reactions for the thermal atomic layer deposition of Mo on itself. The slab was cut from the crystal at rev-vdW-DF2's lattice (a = 3.149 Å), and is 6.7 Å thick, with its lowest 50% of atoms held. In rev-vdW-DF2's tests of this slab with Cl, CO and an adatom, a finer k-mesh than the energies' moved an energy of adsorption by up to 0.03 eV (1.5%), a wider cell (where the site was the same) by 0.02 eV (0.8%), and more held layers by 0.02 eV (0.9%), where the percentages are of those energies' mean size. ", "method": "Plane-wave PAW DFT in our DFT code. rev-vdW-DF2 made the structures and vibrations, from starts that learned potentials proposed, and r²SCAN+rVV10, optB88-vdW and RPBE are single points on those structures. optB88-vdW is close kin to rev-vdW-DF2, so their agreement shows little. RPBE has no dispersion, so it binds large fragments too weakly, to the slab and to each other. A star marks what is adsorbed. Energies are electronic, with no zero-point energy unless they say so. PET-MAD ran with D3 dispersion. The slab is Mo64, with its lowest 32 atoms held, in a cell of 1.12 nm² by 25 Å, with a dipole correction. Its k-mesh is 2×2 shifted for structures and 3×3 for energies, which are extrapolated from a Gaussian smearing of 0.2 eV. Each energy had a search for lower electronic states. rev-vdW-DF2's also tested for a magnet, and the other methods have spin only where it found one. In a bond or a structure the slab's atoms are marked (s) and the layer's (l), and z is from the slab's highest atom under the layer alone. Atoms count as bonded within 1.22 times the sum of their covalent radii plus 0.1 Å, and hollows of different stacking aren't told apart. Wavenumbers are with the slab held still, so by the reduced mass the stretch of a bond to one of its atoms is too low, by up to about half where that atom is much the lighter. The layer is held still too, so the stretch of a heavy atom's bond to one of its light atoms can be several times too low. The layer serves as the surface. Its atoms stay near their places in the lowest arrangement found in which all touch the slab, and none of the slab's moves by over about 1.8 Å. Each energy is taken against that layer alone. Whatever the equation names is added to the whole layer. Whether such a layer would form, or last at a process's temperature, isn't tested here.", "the_layer_alone_in_rev-vdW-DF2": {"copies_by_their_bonds": {"B to 3 Mo": 22, "B to 4 Mo": 4}, "contacts_of_bonding_length_between_copies": {"B–B": 40}}, "known_errors": ["Against 9 binding energies of H, O and small molecules on Ru, Rh and Ir, derived from measurements, the mean absolute error was 0.33 eV (29% of the mean size) in rev-vdW-DF2, 0.49 (43%) in r²SCAN+rVV10, 0.33 (29%) in optB88-vdW and 0.29 (25%) in RPBE. In rev-vdW-DF2, all of them were too strong. RPBE's error is mostly that of NH₃ and two alkanes, which it binds too weakly or not at all. In rev-vdW-DF2, 7 differences between them of over 0.2 eV (0.61 on average) were 25% off, and 100% had the right sign. So rev-vdW-DF2 missed our pass mark (0.2 eV and 25%, with differences under 50% off and 85% right in sign). Trends between faces are barely tested. No measured case had a halogen, a precursor or a large ligand, or was on Mo or a compound.", "That check is of clean faces. Among spectators only two values were checked, water's binding among O on Ru and CO's barrier to burning among O on Rh (with 0.44 of a layer, against the measured 0.5), and the mean absolute error was 0.18 eV (20% of the mean size) in rev-vdW-DF2, 0.33 (37%) in r²SCAN+rVV10, 0.18 (21%) in optB88-vdW and 0.27 (30%) in RPBE. These are too few for a pass.", "A lower arrangement may exist. A fragment that is no step's reactant has seldom had such a start.", "Of 161 random states and tops on covered faces, a search twice as long from another seed found one lower by over 0.1 eV for 29 (18%), by 1.12 eV at most, and only a higher one for 25. It found one for 1 of the 2 that had none.", "In 14 random cases with no spin in the narrower cells, VASP's r²SCAN+rVV10 gave the saddles' heights over their two ends within 0.008 eV of this program's on average (1.0% of their mean size), and 0.04 eV at worst."], "search": "The learned potential PET-MAD relaxed 32 starts, and then 16 changes to the lowest. Another learned potential relaxed the lowest again, with more starts. DFT relaxed 4 of the proposed structures.", "reaction": "BH3(g) → BH3*", "its_energy_eV": {"covered": {"rev-vdW-DF2": -2.0, "r²SCAN+rVV10": -2.09, "optB88-vdW": -1.9, "RPBE": -1.52, "range": "0.57 eV, 30% of their mean size (0.19 eV without RPBE)", "signs": "agree"}, "clean": {"rev-vdW-DF2": -2.97, "r²SCAN+rVV10": -3.18, "optB88-vdW": -2.81, "RPBE": -2.44}}, "rise_from_the_clean_face_eV": {"rev-vdW-DF2": 0.97, "r²SCAN+rVV10": 1.09, "optB88-vdW": 0.91, "RPBE": 0.92, "range": "0.18 eV, 19% of their mean size (0.18 eV without RPBE)", "signs": "agree"}, "in_rev-vdW-DF2": {"bonded": "B to 2 B; H to 1 B", "bonded_on_the_clean_face": "B to 3 Mo; H to 1 Mo (×3)", "bonds_to_the_slab_Å": {"B1–B(l)": [1.77, 1.84], "H2–B(l)": [1.3]}, "own_bonds_Å": {"B1–H2": 1.4, "B1–H3": 1.2, "B1–H4": 1.2}, "bader_charge_e": -0.23, "bader_charges_e": {"B1": 1.4, "H2": -0.54, "H3": -0.54, "H4": -0.54}, "work_function_eV": {"the_layer_alone": 5.95, "with_it": 5.93}, "structure_Å": "B1 0.00 0.00 3.15; H2 1.10 -0.78 2.78; H3 -0.62 -0.84 3.74; H4 0.57 0.87 3.75; B(l) -0.68 0.48 1.58; B(l) 0.76 -0.53 1.55"}, "run_times": ["a search for a fragment's layers with the learned potential PET-MAD (90 atoms): 1,291 s on 16 vCPUs (AMD EPYC).", "anneals by molecular dynamics, and relaxations with a learned potential, and not DFT (90 atoms): 108 s on one shared H100.", "relaxations with a learned potential, and not DFT, 2 runs (90 to 94 atoms): 1 to 8 s each on one shared H100.", "rev-vdW-DF2 relaxation of a slab in our DFT code, 8 runs (90 to 94 atoms): 45 to 109 s each on 16 vCPUs (AMD EPYC).", "rev-vdW-DF2 single point on a slab in our DFT code, with a search for lower electronic states, 4 runs (90 to 94 atoms): 34 to 449 s each on 16 vCPUs (AMD EPYC, Intel Xeon).", "a search for a fragment's poses with the learned potential PET-MAD (94 atoms): 227 s on 16 vCPUs (Intel Xeon).", "r²SCAN+rVV10 single point on a slab in our DFT code, with a search for lower electronic states, 2 runs (90 to 94 atoms): 182 to 268 s each on 16 vCPUs (AMD EPYC, Intel Xeon).", "optB88-vdW single point on a slab in our DFT code, with a search for lower electronic states, 2 runs (90 to 94 atoms): 58 to 79 s each on 16 vCPUs (AMD EPYC, Intel Xeon).", "RPBE single point on a slab in our DFT code, with a search for lower electronic states, 2 runs (90 to 94 atoms): 146 to 221 s each on 16 vCPUs (Intel Xeon).", "rev-vdW-DF2 force constants of an adsorbate by finite differences in our DFT code (94 atoms): 491 s on 16 vCPUs (AMD EPYC)."]}